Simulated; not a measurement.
{"reaction": "Ta(SiCl3)Cl4 → TaCl4 + SiCl3", "what": "Loss of SiCl3 from tetrachloro(trichlorosilyl)tantalum as a radical, in the gas", "ligands": {"SiCl3": "trichlorosilyl"}, "about": "Each species is calculated as one uncharged molecule in vacuum, in its lowest form found, whatever its form in a real solid, liquid or vapour. Molecules are chosen to fill series, and some have never been made.", "series": ["Loss of X from TaCl4X as a radical, in the gas"], "method": {"program": "The DFT code, in Gaussian basis sets, with all electrons and scalar relativity (X2C).", "structures": "Shapes, conformers and spins were searched with the learned potential OrbMol-v2. The lowest few of each spin were then relaxed in PBE0-D3(BJ), which also gave the harmonic vibrations. That used x2c-TZVPPall on C and H, and the energies' basis on other atoms.", "energies": "Single points on those structures, each with a search for lower electronic states, in x2c-TZVPPall (quadruple zeta from K on) with added diffuse functions, and with no counterpoise correction. Open shells are unrestricted, and so is a singlet where that lowers it. Each species has the spin that is lowest in ωB97M-V, which is the main method. ωB97M(2) is a double hybrid. Its second-order term can fail badly for a partly filled d shell, above all in the first row.", "CCSD(T)": "On restricted Hartree–Fock orbitals, in x2c-TZVPPall, plus MP2's change on going to x2c-QZVPPall with added diffuse functions. Hf to Hg instead have cc-pwCVTZ-PP and cc-pwCVQZ-PP, with core potentials. The valence is correlated, with any shells just under it, and the rest is frozen. It isn't extrapolated to a complete basis.", "thermal_terms": "An ideal gas at 1 bar, of rigid rotors with PBE0-D3(BJ)'s unscaled harmonic vibrations. The entropy of modes under about 100 cm⁻¹ is damped by Grimme's formula. Only one conformer counts, so entropies and free energies of floppy molecules are rough. All the methods share these terms, and the spin–orbit shift.", "charges_and_bond_orders": "Intrinsic charges and spin populations come from the DFT code's own form of intrinsic atomic orbitals, and bond orders are Wiberg–Mayer indices in similar orbitals.", "spin_orbit_coupling": "Its shift is that of self-consistent two-component PBE0, in a triple-zeta basis with spin–orbit core potentials on heavy atoms. A light degenerate radical has its first-order lowering instead, and a free F, Cl or Br atom has its hydride's shift plus that lowering (an atom's from the DFT code's built-in PBE atom)."}, "check_against_measurements": "This reaction counts as unchecked, as the check had too few cases like it. On 30 measured transition metals' bond enthalpies (nearly all to F, Cl or methyl, and none of them to Zr or Hf), ωB97M-V is off by a mean of 18 kJ/mol (4.8%), and passes the marks that were set beforehand.", "check_of_the_search": "Of 139 random reactions that were searched again, with 2.5 times the effort and other random starts, 0 of 263 species and 2 of 32 saddles came out over 4 kJ/mol lower. The largest fall in a barrier was 41 kJ/mol (13%). The reaction enthalpies moved by a mean of 0.1 kJ/mol (0.04%). That leaves out 1 whose repeat hadn't ended.", "products_less_reactants": {"enthalpy_at_298_K_kJ_per_mol": {"ωB97M-V": 182.3, "PBE0-D3(BJ)": 184.8, "r²SCAN-D4": 177.0, "ωB97M(2)": 196.9, "CCSD(T)": 192.3}, "agreement": "The 5 values agree on its sign. They span 20 kJ/mol, or 11% of ωB97M-V's.", "its_parts_kJ_per_mol": {"ωB97M-V electronic energy": 190.1, "spin–orbit shift": -2.2, "PBE0-D3(BJ) zero-point energy": -4.5, "heating to 298 K": -1.1}, "PBE0-D3(BJ)_entropy_at_298_K_J_per_mol_K": 191, "ωB97M-V_Gibbs_energy_at_1_bar_kJ_per_mol": {"298 K": 125, "500 K": 85, "700 K": 45}, "D3(BJ)_dispersion's_part_of_PBE0's_value_kJ_per_mol": 24.9}, "the_broken_bond_in_PBE0-D3(BJ)": {"ligand": "SiCl3", "distances_Å": {"Ta–Si": 2.644}, "bond_order": 0.74, "relaxed_force_constant_N_per_m": 125, "ligand's_intrinsic_charge_e": -0.18, "ligand's_Bader_charge_e": -0.23, "electronic_energy_to_part_the_unrelaxed_fragments_kJ_per_mol": 233, "their_relaxation_afterwards_kJ_per_mol": {"the rest": -38, "the ligand": -3}}, "ceilings_on_the_rate": {"method": "A rough ceiling, as no path was searched: the equilibrium constant, times the rate at which the two products would rejoin if every collision of hard spheres 5 Å across did so, and at most kT/h. A barrier to rejoining, a change of spin or the need to line up makes the real rate lower, perhaps by powers of ten. It's the forward rate alone, in the high-pressure limit, so a small molecule at a reactor's pressure can be far slower, and a surface far faster. The rates aren't checked against measurements, and an error of 10 kJ/mol changes one 8-fold at 300 °C. The methods share their entropies, whose error can be tenfold too, and isn't in the spread.", "200 °C": {"log10_of_the_rate_per_s": {"ωB97M-V": -0.4, "PBE0-D3(BJ)": -0.6, "r²SCAN-D4": 0.2, "ωB97M(2)": -2.0, "CCSD(T)": -1.5}, "spread_across_methods_in_powers_of_ten": 2.2, "in_ωB97M-V": {"set_by": "the products' parting", "ΔH_kJ_per_mol": 180, "log10_of_the_prefactor_of_exp(−ΔH/RT)_per_s": 19.5}}, "300 °C": {"log10_of_the_rate_per_s": {"ωB97M-V": 3.2, "PBE0-D3(BJ)": 2.9, "r²SCAN-D4": 3.6, "ωB97M(2)": 1.8, "CCSD(T)": 2.3}, "spread_across_methods_in_powers_of_ten": 1.8, "in_ωB97M-V": {"set_by": "the products' parting", "ΔH_kJ_per_mol": 178, "log10_of_the_prefactor_of_exp(−ΔH/RT)_per_s": 19.4}}, "400 °C": {"log10_of_the_rate_per_s": {"ωB97M-V": 5.6, "PBE0-D3(BJ)": 5.4, "r²SCAN-D4": 6.0, "ωB97M(2)": 4.5, "CCSD(T)": 4.8}, "spread_across_methods_in_powers_of_ten": 1.5, "in_ωB97M-V": {"set_by": "the products' parting", "ΔH_kJ_per_mol": 176, "log10_of_the_prefactor_of_exp(−ΔH/RT)_per_s": 19.3}}}, "species": [{"species": "Ta(SiCl3)Cl4", "name": "tetrachloro(trichlorosilyl)tantalum", "formula": "Cl7SiTa", "spin": "singlet", "starts_relaxed": {"by the learned potential": 16, "by DFT, until clearly higher": 2}, "in_PBE0-D3(BJ)": {"bonds_to_the_centre": [{"ligand": "SiCl3", "count": 1, "distances_Å": {"Ta–Si": 2.644}, "bond_order": 0.74, "relaxed_force_constant_N_per_m": 125, "ligand's_intrinsic_charge_e": -0.18}, {"ligand": "Cl", "count": 2, "distances_Å": {"Ta–Cl": 2.286}, "bond_order": 1.0, "relaxed_force_constant_N_per_m": 251, "ligand's_intrinsic_charge_e": -0.25}, {"ligand": "Cl", "count": 1, "distances_Å": {"Ta–Cl": 2.264}, "bond_order": 1.06, "relaxed_force_constant_N_per_m": 262, "ligand's_intrinsic_charge_e": -0.24}, {"ligand": "Cl", "count": 1, "distances_Å": {"Ta–Cl": 2.244}, "bond_order": 1.11, "relaxed_force_constant_N_per_m": 286, "ligand's_intrinsic_charge_e": -0.21}], "angles_degrees": {"Cl–Ta–Cl": [94, 96, 97, 119, 159], "Cl–Ta–Si": [80, 120, 121]}, "centre's_charge_e": {"intrinsic": 1.13, "Bader": 2.29}, "dipole_moment_D": 2.07, "highest_filled_level_eV": -8.0, "orbital_gap_eV": 4.47, "zero_point_energy_kJ_per_mol": 30.3, "entropy_at_298_K_J_per_mol_K": 511, "strongest_harmonic_infrared_bands_[cm⁻¹,km/mol]": [[386, 102], [407, 48], [420, 77], [504, 81], [577, 285]], "atoms_Å": "Ta 0.000 0.000 0.000; Cl -3.671 -0.489 1.662; Si -1.877 -1.380 1.251; Cl -0.820 -1.577 3.014; Cl -2.371 -3.245 0.574; Cl -1.160 1.695 1.004; Cl 1.951 0.516 1.026; Cl 0.645 -2.134 -0.509; Cl -0.345 0.673 -2.113"}}, {"species": "TaCl4", "name": "tantalum tetrachloride", "formula": "Cl4Ta", "spin": "doublet", "⟨S²⟩_in_ωB97M-V": 0.752, "starts_relaxed": {"by the learned potential": 16, "by DFT, until clearly higher": 5}, "in_PBE0-D3(BJ)": {"bonds_to_the_centre": [{"ligand": "Cl", "count": 4, "distances_Å": {"Ta–Cl": 2.266}, "bond_order": 1.06, "relaxed_force_constant_N_per_m": 278, "ligand's_intrinsic_charge_e": -0.29}], "angles_degrees": {"Cl–Ta–Cl": [103, 124]}, "centre's_charge_e": {"intrinsic": 1.15, "Bader": 2.23}, "centre's_intrinsic_spin_population": 0.91, "dipole_moment_D": 0.0, "highest_filled_level_eV": -5.84, "orbital_gap_eV": 2.72, "zero_point_energy_kJ_per_mol": 12.6, "entropy_at_298_K_J_per_mol_K": 382, "strongest_harmonic_infrared_bands_[cm⁻¹,km/mol]": [[107, 7], [392, 58], [406, 204]], "atoms_Å": "Ta 0.000 0.000 0.000; Cl 0.661 -1.938 -0.971; Cl 1.082 1.975 -0.246; Cl 0.254 -0.437 2.209; Cl -1.998 0.399 -0.992"}}, {"species": "SiCl3", "name": "trichlorosilyl radical", "formula": "Cl3Si", "smiles": "Cl[Si](Cl)Cl", "spin": "doublet", "⟨S²⟩_in_ωB97M-V": 0.752}], "run_times": ["search over shapes, conformers and spins, with the learned potential OrbMol-v2, 3 runs (4 to 9 atoms): 11 to 63 s each on 4 vCPUs (AMD EPYC, Intel Xeon).", "PBE0-D3(BJ) relaxations and vibrations, in the DFT code (9 atoms): 1,091 s on 8 vCPUs (AMD EPYC).", "single points in four functionals, with PBE0's charges and bond orders, in the DFT code (9 atoms): 138 s on 8 vCPUs (AMD EPYC).", "PBE0-D3(BJ) relaxations and vibrations, in the DFT code, 2 runs (4 to 5 atoms): 72 to 1,761 s each on 4 vCPUs (AMD EPYC).", "single points in four functionals, with PBE0's charges and bond orders, in the DFT code, 2 runs (4 to 5 atoms): 17 to 140 s each on 4 vCPUs (AMD EPYC).", "PBE0 single points without and with spin–orbit coupling, in the DFT code (9 atoms): 38 s on 8 vCPUs (AMD EPYC).", "CCSD(T) in a triple-zeta basis, and MP2 in a quadruple-zeta one, in the DFT code, 2 runs (5 to 9 atoms): 214 to 537 s each on 16 vCPUs (AMD EPYC).", "PBE0 single points without and with spin–orbit coupling, in the DFT code, 2 runs (4 to 5 atoms): 14 to 47 s each on 4 vCPUs (AMD EPYC).", "CCSD(T) in a triple-zeta basis, and MP2 in a quadruple-zeta one, in the DFT code (4 atoms): 16 s on 8 vCPUs (AMD EPYC).", "PBE0-D3(BJ) single points of the two unrelaxed fragments, in the DFT code (5 atoms): 25 s on 4 vCPUs (AMD EPYC)."]}